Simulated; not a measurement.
{"formula": "C4H13Cl2N5O2", "space_group": "C2/c", "property": "Bader charges", "method": {"name": "r²SCAN+rVV10, with Bader's analysis of the density", "program": "our DFT code", "known_error": "In our tests on over 100 crystals, our DFT code's and VASP's mean charges of an element differed by 0.01 e in the median, and by about 0.3 e at most, in perchlorates, where our DFT code's match a calculation with all the electrons."}, "notes": ["Sites are numbered by element in the order of the structure's list, and are given only where an element's atoms differ by 0.05 e or more.", "A Bader charge is not an oxidation state: in a salt it's usually smaller, and in an alloy it also counts how the atoms share the space.", "Our own script averages the atoms' charges, and gives any maximum of the density on a bond between two like atoms of a non-metal or metalloid to those atoms.", "The remaining notes are on the crystal's structure and ground state.", "In a crystal of molecules, the gap in r²SCAN+rVV10 was typically 35 to 45% narrower than by G₀W₀ in our tests."], "structure": {"cell": {"a": 13.697, "b": 8.398, "c": 9.258, "beta": 109.71}, "sites": [["C", "4e", 0, 0.0106, 0.25], ["C", "4e", 0, 0.6804, 0.25], ["C", "8f", 0.0596, 0.2351, 0.8785], ["H", "4e", 0, 0.5519, 0.25], ["H", "8f", 0.0463, 0.2299, 0.3434], ["H", "8f", 0.1058, 0.0112, 0.9693], ["H", "8f", 0.1252, 0.4211, 0.0183], ["H", "8f", 0.1648, 0.2316, 0.0949], ["H", "8f", 0.1594, 0.2955, 0.5712], ["H", "8f", 0.183, 0.3807, 0.4371], ["O", "8f", 0.1275, 0.3606, 0.4802], ["N", "4e", 0, 0.1664, 0.25], ["N", "8f", 0.0561, 0.0715, 0.8751], ["N", "8f", 0.1196, 0.3002, 0.0082], ["Cl", "8f", 0.2154, 0.053, 0.6773]], "relaxed_in": "r²SCAN+rVV10", "starting_structure": "a measured one from the Crystallography Open Database"}, "values": {"mean_charges_e": {"C": 1.03, "H": 0.51, "O": -1.24, "N": -1.35, "Cl": -0.76}, "charges_of_unlike_sites_e": {"C1": 1.85, "C2": 0.09, "C3": 1.09, "H1": 0.1, "H2": 0.53, "H3": 0.51, "H4": 0.52, "H5": 0.48, "H6": 0.61, "H7": 0.6}, "mean_basin_volumes_Å3": {"C": 7.3, "H": 2.8, "O": 18.9, "N": 15.4, "Cl": 34.5}}, "ground_state": {"method": "r²SCAN+rVV10", "program": "our DFT code", "energy_above_hull_meV_per_atom": 75, "magnetic_order": "none"}, "notes_on_the_results": {"notes": ["The remaining notes are on the crystal's structure and ground state.", "Its volume ends 5% smaller than in the measured structure from which it began. The calculation leaves out thermal and zero-point expansion."]}, "run_times": {"this_property": ["Our DFT code, r²SCAN+rVV10 single point with Bader charges (52 atoms, 72 k-points): 26 s on 16 vCPUs (AMD EPYC)."]}}